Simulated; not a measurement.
{"formula": "Nb2V3Ru", "space_group": "R-3m", "property": "electric field gradients and quadrupole couplings", "method": {"name": "r²SCAN", "program": "dft", "known_error": "In our tests on 74 crystals, 83 quadrupole couplings of various elements lay typically 10% from the measured ones, and within 25% four times in five, though small ones can be far off."}, "notes": ["The gradients are for atoms at rest. Vzz is the tensor's principal value of largest size. A coupling is the size of eQVzz/h, for the isotope's tabulated quadrupole moment Q (Stone, IAEA, INDC(NDS)-0833, 2021)."], "caution": "Some of these results are doubtful; see the notes after them.", "structure": {"cell": {"a": 5.077, "c": 12.23}, "sites": [["Nb", "6c", 0, 0, 0.3742], ["V", "9d", 0.5, 0, 0.5], ["Ru", "3a", 0, 0, 0]], "relaxed_in": "r²SCAN", "starting_structure": "a guess, made by putting other elements into another crystal's structure, and relaxing or resizing it with learned potentials"}, "values": {"sites": {"Nb": {"Vzz_1e21_V_per_m2": -2.99, "asymmetry": 0.0, "Vzz_axis": "along c (towards a neighbouring Nb)", "isotope": "93Nb", "quadrupole_coupling_size_MHz": 23.1, "highest_NQR_line_MHz": 3.85}, "V": {"Vzz_1e21_V_per_m2": 1.32, "asymmetry": 0.26, "isotope": "51V", "quadrupole_coupling_size_MHz": 1.66, "highest_NQR_line_MHz": 0.354}, "Ru": {"Vzz_1e21_V_per_m2": 1.65, "asymmetry": 0.0, "isotope": "101Ru", "quadrupole_coupling_size_MHz": 18.3, "highest_NQR_line_MHz": 5.5}}}, "ground_state": {"method": "r²SCAN", "program": "dft", "energy_above_hull_meV_per_atom": 0, "magnetic_order": "none"}, "notes_on_the_results": {"notes": ["By Löwdin's projections, Nb's d orbitals hold 4.28 electrons, and dxy + dx²−y² − (dxz + dyz)/2 − dz² is −0.12, with z along the axis of Vzz. These counts move charge from anions to cations, so they compare only between sites with like neighbours, and to about 0.03 electron. A positive imbalance makes Vzz more positive, but uneven p orbitals, which aren't counted, often outweigh it.", "At V and Ru, a coarser mesh of k-points may change the gradient by up to a quarter, or by 0.04 × 10²¹ V/m² where it is small."]}, "run_times": {"this_property": ["r²SCAN single point with electric field gradients (6 atoms, 16×16×16 k-mesh): 10 s on 16 vCPUs (AMD EPYC).", "r²SCAN single point with electric field gradients (6 atoms, 13×13×13 k-mesh): 24 s on 4 vCPUs (AMD EPYC).", "r²SCAN single point (6 atoms, 1,024 k-points): 18 s on 4 vCPUs (AMD EPYC).", "Together these used 5.5 vCPU-minutes."]}}